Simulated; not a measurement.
{"material": "amorphous Ge₂₇Te₃₆Se₂₇S₁₀", "family": "selector and phase-change alloys", "design": {"base": "Te", "second": "Ge", "second_percent": 27, "third": "S", "third_percent": 10, "fourth": "Se", "fourth_percent": 27}, "nominal_atomic_percent": {"Ge": 27.0, "S": 10.0, "Se": 27.0, "Te": 36.0}, "method": "A learned potential (a NEP) cooled 6 melts of about 100 atoms (starting temperature 1200 K) at 0.7 K/ps, under 0.3 GPa, and another, PET-MAD, annealed them. r²SCAN+rVV10 then relaxed each glass's atoms and volume at 0 K. The melts were cooled under a load, which was chosen to bring six trial glasses near their measured densities. So fast a quench leaves more disorder than a real glass has, and the composition may really crystallise or unmix. The cells were relaxed in r²SCAN+rVV10 at one k-point, without spin, first by VASP and then more tightly by our DFT code, which moved a cell's atoms by up to 1.18 Å. The density, the neighbours, the spectrum and HSE06's levels are our DFT code's, of the cells as it left them. The moduli, the formation energy and any dielectric constant are VASP's, of the cells as VASP had left them. A cell counts as relaxed if no force is over 0.15 eV/Å. A learned potential proposes how the ions follow a strain or a field, and directions in which it slides are pinned. That can leave one cell's modulus a fifth too high. The moduli are Voigt's averages, an upper bound. Neighbours are counted within 0.4 Å of the sum of their covalent radii but not across four-membered rings, and their means are over the atoms. The mean bond length averages each kind of bond's median. The formation energy is from the elements' crystals and molecules, whose runs had their own cutoff and k-meshes, with no correction. The electrons' responses are plain r²SCAN's. The spectrum is our DFT code's, of independent electrons on a 2×2×2 mesh, with the empty bands raised by HSE06's shift. Tauc's line is fitted where α is 100,000 to 400,000 per cm. The index is at 1550 nm, from that spectrum alone. The index leaves out the defects' absorption, below the Tauc gap or under 0.25 eV in r²SCAN. From that cut up to the foot of the range of Tauc's fit, or to 0.2 eV above the cut if that is higher, ε₂ is capped by a curve of Tauc's form, (1 − cut/E)², which is scaled to meet the spectrum there, so that ε₂ falls to zero with no step. That shape is a choice. The index's standard error holds the cut and the cap still. A nearly gapless cell's index can be a fifth from the others'. The gap between a cell's HSE06 levels is left out where its gap at Γ in r²SCAN+rVV10 is under 0.25 eV, as such a cell may have a lower state with spin. In plain r²SCAN the mean gap of the cells whose HSE06 gaps are given is 0.57 eV at Γ, but 0.49 eV on the spectrum's mesh, so a gap at Γ can overstate a cell's band gap.", "check_against_measurements": {"summary": "Against measurements on chalcogenide films and glasses, this method's mean error, and its root-mean-square error in a change, were: density 3% low and 4% (32 cases, and 1 with no value); Young's modulus 14% low and 20% (32 cases); index 7% high and 11% (18 cases); dielectric constant κ 4% high and 24% (8 cases, and 2 with no value); Tauc gap 22% low and 29% (27 cases). Over amorphous materials of all sorts, they were 1% high and 2% for 50 bond lengths, and 1% high and 13% for 53 coordination numbers. Between like materials the Tauc gap did no better than predicting no change. There were too few cases to judge dielectric constant κ. No formation energy or thermal conductivity was compared. The check didn't have the cap on the spectrum, or our DFT code's relaxation, spectra and levels, so the errors with those are untested.", "properties": {"density": {"bar": "met", "least_change_taken_as_resolved": "10%"}, "Young's modulus": {"bar": "missed, with an error in a change of 20%, against a bar of 13% and 44% for predicting no change", "least_change_taken_as_resolved": "22%"}, "refractive index": {"bar": "missed, with an error in a change of 11%, against a bar of 3.5% and 22% for predicting no change", "least_change_taken_as_resolved": "13%"}, "mean bond length": {"bar": "missed, with an error in a change of 2.7% among films, against a bar of 2% and 22% for predicting no change", "least_change_taken_as_resolved": "4%"}, "mean coordination number": {"bar": "missed, with an error in a change of 13% (15% among films), against a bar of 10% and 69% for predicting no change", "least_change_taken_as_resolved": "17%"}}, "failed": {"Tauc gap, between like materials": "an error in a change of 29%, against a bar of 9% and 24% for predicting no change"}}, "density_g_per_cm3": {"mean": 4.647, "standard_error": 0.037, "cells": 6}, "youngs_modulus_gpa": null, "refractive_index": {"mean": 3.138, "standard_error": 0.05, "cells": 6}, "static_dielectric_constant": {"mean": 14.918, "standard_error": 1.066, "cells": 2}, "tauc_gap_ev": {"mean": 0.951, "standard_error": 0.051, "cells": 6}, "mean_coordination": {"mean": 2.56, "standard_error": 0.009, "cells": 6}, "mean_bond_length_angstrom": {"mean": 2.489, "standard_error": 0.003, "cells": 6}, "formation_energy_ev_per_atom": {"mean": -0.087, "standard_error": 0.003, "cells": 6}, "reuss_lower_bound_on_youngs_modulus_gpa": null, "neighbours": {"Ge": {"Ge": {"number": 0.074, "median_distance_angstrom": 2.512}, "S": {"number": 0.728, "median_distance_angstrom": 2.241}, "Se": {"number": 1.864, "median_distance_angstrom": 2.384}, "Te": {"number": 1.241, "median_distance_angstrom": 2.614}}, "S": {"Ge": {"number": 1.967, "median_distance_angstrom": 2.241}, "Te": {"number": 0.033, "median_distance_angstrom": 2.507}}, "Se": {"Ge": {"number": 1.864, "median_distance_angstrom": 2.384}, "Te": {"number": 0.173, "median_distance_angstrom": 2.583}}, "Te": {"Ge": {"number": 0.931, "median_distance_angstrom": 2.614}, "Se": {"number": 0.13, "median_distance_angstrom": 2.583}, "Te": {"number": 1.019, "median_distance_angstrom": 2.789}}}, "spectrum": {"note": "Near and below the gap it includes the defect states that so fast a quench leaves. There one cell's transition can dominate, and so coarse a mesh can exaggerate it. Points that those lowest transitions dominate are left out.", "photon_energy_ev": [1.0, 1.5, 2.0, 2.5, 3.0, 3.5, 4.0], "epsilon_2": [1.215, 3.132, 6.11, 8.192, 8.677, 8.09, 7.552]}, "each_cells_hse06_gap_between_levels_at_gamma_ev": [0.481, 0.933, 1.121, 0.829, null, 0.998], "hse06_shift_of_the_spectrum_ev": 0.393, "each_cells_refractive_index": [3.088, 3.307, 3.271, 3.074, 3.051, 3.028], "notes_on_the_results": {"why_null": "Values of youngs_modulus_gpa and reuss_lower_bound_on_youngs_modulus_gpa that aren't known to be sound are left out.", "remarks": ["Cell 1 gave no response to a field. As VASP had left it, its gap in r²SCAN is under 0.25 eV on the spectrum's finer mesh, which is too narrow for a finite field, and its response is left out.", "Cell 2 gave no response to a field. As VASP had left it, its electrons didn't converge along every axis, and its response is left out.", "HSE06's highest filled and lowest empty levels at Γ may be a defect's.", "HSE06's shift is how much further apart it puts the six levels on each side of the gap, on average, than r²SCAN does.", "Tauc's line is fitted to the cells' mean r²SCAN spectrum of independent electrons, raised by HSE06's shift, where α is 100,000 to 400,000 cm⁻¹.", "The cells that have a spectrum have a mean density of 4.647 g/cm³.", "The index depends on the place and the shape of its cut. With a linear ramp from 0.2 eV below the cut to 0.2 eV above it, in place of the cap, it would be 3.216."]}, "run_times": ["melt and quench on a learned NEP in LAMMPS, and an anneal on PET-MAD-S 1.6, 6 runs (100 atoms): 680 to 829 s each on 4 vCPUs (AMD EPYC, Intel Xeon).", "r²SCAN+rVV10 relaxation in our DFT code, 6 runs (100 atoms): 147 to 821 s each on 8 vCPUs (Intel Xeon).", "r²SCAN optical spectrum and HSE06 levels in our DFT code, 6 runs (100 atoms): 110 to 257 s each on 16 vCPUs (AMD EPYC, Intel Xeon)."]}